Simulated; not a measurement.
{"formula": "SnMoO2", "space_group": "P2/c", "property": "magnetic moments under pressure", "method": {"name": "r²SCAN+U+rVV10 (U = 2.7 eV on Mo), from cells of slightly less and more volume with the shape and atoms relaxed, at 0 K", "program": "our DFT code", "known_error": "In our tests of r²SCAN on three strongly magnetic metals, the net moment's fall with pressure was within 12% of the measured one in two of them, but three times too small in YFe₂, and in 29 crystals whose d ln m/d ln V was 1 or more, another meta-GGA found no magnetic order in half, and typically differed by a factor of two in the rest."}, "notes": ["The values leave out spin–orbit coupling.", "The remaining notes are on the crystal's structure and ground state.", "In r²SCAN+U, our DFT code puts Mo₂O₃, of which our lists have no measured sample, 0.2 eV per Mo below a mixture of Mo and MoO₂, with the metal at its fitted energy. VASP, whose U acts on other orbitals, puts it 0.1 eV above. So the energy of a reaction in which trivalent Mo changes its valence is unsure by a few tenths of an eV per Mo, which can bear on the energy above the hull.", "r²SCAN+U+rVV10 can choose the wrong magnetic order, or give one to a crystal that really has none."], "caution": "The crystal's structure or ground state is in some doubt; see the notes after the results.", "structure": {"cell": {"a": 6.972, "b": 3.18, "c": 5.63, "beta": 106.07}, "sites": [["Sn", "2e", 0, 0.2299, 0.25], ["Mo", "2f", 0.5, 0.7373, 0.25], ["O", "4g", 0.3407, 0.2366, 0.3658]], "relaxed_in": "r²SCAN+U+rVV10 (U = 2.7 eV on Mo)", "starting_structure": "a calculated one from the Alexandria database"}, "values": {"log_moment_slope_with_log_volume": 0.38, "hydrostatic_bulk_modulus_GPa": 121}, "ground_state": {"method": "r²SCAN+U+rVV10", "program": "our DFT code", "energy_above_hull_meV_per_atom": 67, "magnetic_order": "antiferromagnetic"}, "notes_on_the_results": {"notes": ["With 2% less and more volume (steps of 0.02 in ln V), and the shape and atoms relaxed, in the same magnetic order, the pressure changes by +2.48 and −2.35 GPa, which is a bulk modulus of 121 GPa. Each 1% of volume changes a by 0.12%, b by 0.51% and c by 0.37%, and the angles too.", "The integral of the spin density's size, which is 0.72 μB per atom, changes by −0.79% when squeezed and by +0.73% when stretched, so d ln m/d ln V is 0.38.", "The remaining notes are on the crystal's structure and ground state.", "The crystal's relaxation began in space group P3m1 with 4 atoms in the primitive cell, and didn't keep that symmetry.", "The crystal comes out as a metal with its U, which suits insulators: a U favours moments, and an order of charges or orbitals that would open a gap can be missed.", "A U works against bonds between atoms of Mo or W, and favours moments in their place: in our tests with r²SCAN, it removed the pairs of MoO₂'s measured structure, and took the real La₂Mo₂O₇ from 9 to 67 meV per atom above the hull. Here such atoms have moments and lie near enough to bond, so those moments, the structure and any gap may be false, and the crystal may seem more stable than it is."]}, "run_times": {"this_property": ["Our DFT code, r²SCAN+U+rVV10 relaxation in a fixed cell, 11 runs (16 atoms, 384 k-points, spin-polarised): from 51 s (1 step) to 1.9 min (4 steps) on 16 vCPUs (AMD EPYC), summing to 17 min."]}}